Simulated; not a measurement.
{"formula": "ZnRhF6", "space_group": "R-3", "property": "effective masses", "method": {"name": "r²SCAN without spin–orbit coupling or phonons, as the bare bands' conductivity masses, averaged over each edge's carriers at 300 K", "program": "The DFT code and BoltzTraP2 26.3.1"}, "notes": ["A carrier's mass is the harmonic mean over directions.", "The distance to the next band is the least at one k-point, among the states within 0.1 eV of the edge.", "A density-of-states mass is that of one band with both spins which would hold as many carriers.", "The moments are held in their order, which a real crystal may have lost at 300 K. Another order, even of nearly the same energy, can halve or double a heavy mass.", "Coordinates of k are in the reciprocal axes of the conventional cell.", "The remaining notes are on the crystal's structure and ground state.", "r²SCAN can choose the wrong magnetic order, or give one to a crystal that really has none."], "caution": "Some of these results are doubtful; see the notes after them.", "structure": {"cell": {"a": 4.979, "c": 13.661}, "sites": [["Zn", "3a", 0, 0, 0], ["Rh", "3b", 0, 0, 0.5], ["F", "18f", 0.0118, 0.3629, 0.2486]], "relaxed_in": "r²SCAN", "starting_structure": "a calculated one from the Materials Project"}, "values": {"electron_mass_mₑ": 13, "electron_masses_by_direction_mₑ": {"in the ab plane": 18, "along c": 8.7}, "electron_density_of_states_mass_mₑ": 8.3, "effective_density_of_conduction_states_at_300_K_per_cm3": 6e+20, "conduction_bottom_at": "Γ", "distance_to_the_next_conduction_band_of_its_spin_eV": 2.3, "distance_to_the_conduction_bottom_of_the_other_spin_eV": 1.95, "hole_mass_mₑ": 9.9, "hole_masses_by_direction_mₑ": {"in the ab plane": 8.3, "along c": 17}, "hole_density_of_states_mass_mₑ": 20, "effective_density_of_valence_states_at_300_K_per_cm3": 2.2e+21, "valence_top_at": "near k = (0.28, −0.23, 0.69)", "distance_to_the_next_valence_band_of_its_spin_eV": 0.0, "distance_to_the_valence_top_of_the_other_spin_eV": 0.29}, "ground_state": {"method": "r²SCAN", "program": "dft", "energy_above_hull_meV_per_atom": 0, "magnetic_order": "ferromagnetic", "kind_of_order_is_decided_in_this_method": false}, "notes_on_the_results": {"notes": ["HSE06 puts the valence top near k = (0, 0.33, 1), so the holes' masses may differ from these.", "The gap of these bands, 0.35 eV, is well under HSE06's, 2.20, so their edges may be other states than the real ones, or have other shapes.", "The remaining notes are on the crystal's structure and ground state.", "The magnetic order is undecided, since the lowest states are too close to rank with confidence.", "The gap depends on the order: in r²SCAN and on the same k-points, another state, with opposed spins and no net moment, has a gap that is 0.06 eV wider.", "Without a U, the gap in r²SCAN of a compound with moments on an open d shell can be several times too narrow.", "The ground state leaves out spin–orbit coupling, which is strong on Rh, and can change or remove the moments, and with them the order and any gap."], "on_the_method": {"known_error": "We have no test on magnets or on bands as narrow as its electrons' and holes', whose masses depend strongly on the functional, and whose real carriers often hop as small polarons."}}, "run_times": {"this_property": ["r²SCAN single point with band energies, 5 runs (8 atoms, 8×8×8 k-mesh, spin-polarised): from 11 s (bands at 114 k-points) to 14 s (bands at 320 k-points) on 16 vCPUs (AMD EPYC), summing to 58 s.", "r²SCAN single point with band energies (8 atoms, 8×8×8 k-mesh, bands at 1 k-point, spin-polarised): 20 s on 4 vCPUs (AMD EPYC).", "BoltzTraP2, band interpolation and Boltzmann transport (8 atoms, 5 bands, 537 irreducible k-points): 10 s on 4 vCPUs (Intel Xeon).", "Together these used 17 vCPU-minutes."]}}